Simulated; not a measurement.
{"formula": "Ba2InSb2", "space_group": "Cmc2_1", "property": "band gap", "method": {"name": "HSE06, without phonons or spin–orbit coupling, but for the values that name the coupling", "program": "dft", "known_error": "In our tests HSE06 closed several narrow gaps, of up to 0.3 eV, and an optical one of 0.75 eV. A zero can also be false where the real crystal has a lower symmetry."}, "values": {"band_gap_eV": 0.0, "band_gap_with_spin_orbit_eV": 0.0}, "structure": {"cell": {"a": 4.783, "b": 17.908, "c": 9.274}, "sites": [["Ba", "4a", 0, 0.0375, 0], ["Ba", "4a", 0, 0.1981, 0.3616], ["In", "4a", 0, 0.408, 0.145], ["Sb", "4a", 0, 0.1758, 0.7361], ["Sb", "4a", 0, 0.4451, 0.786]], "relaxed_in": "r²SCAN+rVV10", "starting_structure": "a calculated one from the Alexandria database"}, "ground_state": {"method": "r²SCAN+rVV10", "program": "dft", "energy_above_hull_meV_per_atom": 85, "band_gap_eV": 0.0, "band_gap_with_spin_orbit_eV": 0.0, "magnetic_order": "none"}, "notes_on_the_results": {"notes": ["When HSE06 is made self-consistent with spin–orbit coupling, there is still no gap."]}, "run_times": {"this_property": ["HSE06 single point with band energies (10 atoms, 48 k-points, bands at 6 k-points): 21 s on 32 vCPUs (AMD EPYC).", "r²SCAN+SOC single point with band energies (10 atoms, 80 k-points, with a search for the band edges over many further k-points): 34 s on 16 vCPUs (AMD EPYC).", "HSE06+SOC single point (10 atoms, 48 k-points): 2.1 min on 32 vCPUs (AMD EPYC).", "r²SCAN single point (10 atoms, 24 k-points): 11 s on 4 vCPUs (AMD EPYC).", "r²SCAN single point (10 atoms, 270 k-points): 16 s on 16 vCPUs (AMD EPYC).", "r²SCAN single point with band energies (10 atoms, 144 k-points, bands at 142 k-points): 29 s on 16 vCPUs (AMD EPYC).", "Together these used 99 vCPU-minutes."]}}